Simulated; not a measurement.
{"material": "Sn(100) on CoSi₂(110) (fluorite structure)", "family": "metal films on silicides and a germanide", "design": {"metal": "Sn(100)", "substrate": "CoSi2(110)"}, "interface": "Sn(100) on CoSi₂(110) (fluorite structure)", "metal_structure": "β-tin", "model": "A clean film on a clean face, at 0 K. It is strained to a common cell with at least six of its atoms to a layer, and never to a smaller one or a multiple of that, even where the two lattices match, so it usually meets the face at many different sites. The work of adhesion is the work to part them, or twice the metal's surface energy if that is less. The contact angle follows from it by the Young–Dupré equation.", "method": "r²SCAN+rVV10 with PAW at 450 eV, in the DFT code. The learned potential PET-MAD searched for the face's reconstruction and the film's placing, and DFT relaxed the lowest that it found, with the ceramic's lower half held and the film's outer layers rigid. There is no dipole correction. Each material's crystal and surface energy, and an insulator's band edges, were calculated once beforehand, and aren't among this design's timed runs.", "check_against_measurements": {"summary": "No measurement of wetting was found for these crystals, so the values are unchecked. On insulating oxides and halides, the same method's changes were 0.73 J/m² off, against 0.84 for predicting none.", "properties": {}}, "known_limit": "The work to part is the strained film's, while the metal's surface energy is the unstrained one. The contact angle, the cap on the work of adhesion and any interface energy therefore mix the two, and may be biased where the strain changes the film's area by over 5%, as it does in this cell. The size of that bias wasn't calculated.", "caution": "Some of these results are doubtful; see the notes after them.", "work_of_adhesion_J_per_m2": 1.19, "work_to_part_J_per_m2": 1.79, "work_to_part_before_sides_relax_J_per_m2": 2.06, "work_to_part_by_PET_MAD_J_per_m2": 1.38, "given_back_as_sides_relax_J_per_m2": {"film": 0.23, "ceramic": 0.04}, "contact_angle_degrees": 0, "metal_surface_energy_J_per_m2": 0.59, "ceramic_surface_energy_mean_of_both_faces_J_per_m2": 2.19, "first_layer_above_highest_ceramic_atom_angstrom": 2.22, "first_layer_to_nearest_ceramic_atom": {"Sn–Si": {"least_angstrom": 2.65, "mean_angstrom": 2.8, "film_atoms": 12, "film_atoms_near_the_least": 10, "near_means_within_angstrom": 0.35}, "Sn–Co": {"least_angstrom": 2.5, "mean_angstrom": 2.85, "film_atoms": 12, "film_atoms_near_the_least": 10, "near_means_within_angstrom": 0.35}}, "in_the_top_angstrom_of_a_cell_of_the_bare_face": "1 Co and 2 Si", "area_angstrom2": 119.5, "film_principal_strains": [0.0446, 0.0302], "angle_as_laid_between_film_shortest_in_plane_bond_and_face_shortest_repeat_degrees": 20.4, "k_mesh": [4, 2, 1], "crystals": ["CoSi₂ is indexed in Fm-3m, with a = 5.308 Å, as DFT relaxed it. It started from the Crystallography Open Database's entry 1008148, which PET-MAD relaxed first."], "structure_relaxed_by_PET_MAD": {"cell_angstrom": [[3.753, 5.308, 0.0], [-15.013, 10.615, 0.0], [0.0, 0.0, 29.612]], "elements": ["Si", "Si", "Si", "Si", "Si", "Si", "Si", "Si", "Si", "Si", "Si", "Si", "Co", "Co", "Co", "Co", "Co", "Co", "Si", "Si", "Si", "Si", "Si", "Si", "Si", "Si", "Si", "Si", "Si", "Si", "Co", "Co", "Co", "Co", "Co", "Co", "Si", "Si", "Si", "Si", "Si", "Si", "Si", "Si", "Si", "Si", "Si", "Si", "Co", "Co", "Co", "Co", "Co", "Co", "Si", "Si", "Si", "Si", "Si", "Si", "Si", "Si", "Si", "Si", "Si", "Si", "Co", "Co", "Co", "Co", "Co", "Co", "Si", "Si", "Si", "Si", "Si", "Si", "Si", "Si", "Si", "Si", "Si", "Si", "Co", "Co", "Co", "Co", "Co", "Co", "Sn", "Sn", "Sn", "Sn", "Sn", "Sn", "Sn", "Sn", "Sn", "Sn", "Sn", "Sn", "Sn", "Sn", "Sn", "Sn", "Sn", "Sn", "Sn", "Sn", "Sn", "Sn", "Sn", "Sn", "Sn", "Sn", "Sn", "Sn", "Sn", "Sn", "Sn", "Sn", "Sn", "Sn", "Sn", "Sn", "Sn", "Sn", "Sn", "Sn", "Sn", "Sn", "Sn", "Sn", "Sn", "Sn", "Sn", "Sn"], "positions_angstrom": [[-13.129, 9.302, 5.572], [-5.623, 9.302, 5.572], [-9.376, 9.302, 5.572], [-5.623, 3.995, 5.572], [1.883, 3.995, 5.572], [-1.87, 3.995, 5.572], [-9.376, 11.936, 5.571], [-5.623, 6.629, 5.571], [-5.623, 11.936, 5.571], [-1.87, 6.629, 5.571], [-13.129, 11.936, 5.571], [1.883, 6.629, 5.571], [-11.252, 10.619, 5.5], [-7.499, 5.311, 5.5], [-7.499, 10.619, 5.5], [-3.746, 5.311, 5.5], [-15.005, 10.619, 5.5], [0.007, 5.311, 5.5], [-11.255, 11.932, 7.375], [-7.502, 6.624, 7.375], [-7.502, 11.932, 7.375], [-3.749, 6.624, 7.375], [0.004, 1.316, 7.375], [0.004, 6.624, 7.375], [-11.255, 14.611, 7.374], [-7.502, 9.303, 7.374], [-11.255, 9.303, 7.374], [-3.749, 9.303, 7.374], [0.004, 3.996, 7.374], [-3.749, 3.996, 7.374], [-9.379, 13.272, 7.408], [-5.626, 7.964, 7.408], [-9.379, 7.964, 7.408], [-1.873, 7.964, 7.408], [-13.132, 13.272, 7.408], [-1.873, 2.656, 7.408], [-13.136, 9.288, 9.267], [-5.63, 9.288, 9.267], [-9.383, 9.288, 9.267], [-5.63, 3.981, 9.267], [1.877, 3.981, 9.267], [-1.876, 3.981, 9.267], [-9.383, 11.942, 9.267], [-5.63, 6.635, 9.267], [-9.383, 6.635, 9.267], [-1.876, 6.635, 9.267], [-13.136, 11.942, 9.267], [-1.876, 1.327, 9.267], [-11.259, 10.616, 9.267], [-7.506, 5.308, 9.267], [-7.506, 10.616, 9.267], [-3.753, 5.308, 9.267], [0.0, 0.0, 9.267], [-0.0, 5.308, 9.267], [-11.26, 11.936, 11.136], [-7.492, 6.615, 11.182], [-7.509, 11.948, 11.145], [-3.731, 6.625, 11.156], [-0.002, 1.286, 11.18], [0.017, 6.586, 11.166], [-11.271, 14.611, 11.174], [-7.512, 9.289, 11.128], [-11.259, 9.288, 11.141], [-3.741, 9.312, 11.165], [-0.02, 3.976, 11.151], [-3.764, 4.01, 11.16], [-9.397, 13.286, 11.14], [-5.616, 7.962, 11.164], [-9.37, 7.95, 11.154], [-1.856, 7.965, 11.175], [-13.158, 13.265, 11.149], [-1.896, 2.63, 11.177], [-13.137, 9.277, 12.996], [-5.634, 9.34, 12.934], [-9.395, 9.309, 12.975], [-5.619, 4.015, 12.982], [1.865, 3.972, 12.956], [-1.91, 3.995, 12.934], [-9.393, 11.896, 12.915], [-5.607, 6.616, 12.948], [-5.643, 11.911, 12.96], [-1.832, 6.596, 12.937], [-13.111, 11.897, 12.938], [1.886, 6.576, 12.989], [-11.262, 10.594, 12.99], [-7.49, 5.294, 13.127], [-7.518, 10.584, 12.982], [-3.739, 5.339, 13.109], [-15.015, 10.586, 13.136], [0.006, 5.245, 13.114], [-18.043, 22.711, 15.391], [-12.042, 19.525, 15.326], [-22.723, 26.056, 15.47], [-15.62, 25.286, 15.417], [-11.097, 22.382, 15.386], [-20.609, 28.65, 15.521], [-20.958, 23.593, 15.484], [-15.218, 19.969, 15.361], [-10.555, 17.044, 15.444], [-18.677, 25.78, 15.398], [-14.217, 22.775, 15.374], [-8.094, 19.535, 15.303], [-19.434, 25.481, 18.339], [-14.392, 21.964, 18.348], [-9.324, 18.536, 18.296], [-21.325, 22.764, 18.406], [-16.256, 19.404, 18.312], [-11.272, 15.828, 18.254], [-17.063, 23.462, 18.35], [-12.011, 20.09, 18.363], [-21.996, 27.132, 18.281], [-15.17, 26.191, 18.327], [-10.11, 22.697, 18.309], [-20.124, 29.843, 18.423], [-17.675, 22.649, 21.178], [-12.67, 19.111, 21.178], [-22.679, 26.188, 21.178], [-15.798, 25.303, 21.178], [-10.794, 21.764, 21.178], [-20.802, 28.841, 21.178], [-20.646, 23.755, 21.178], [-15.642, 20.216, 21.178], [-10.638, 16.678, 21.178], [-18.769, 26.409, 21.178], [-13.765, 22.87, 21.178], [-8.761, 19.332, 21.178], [-19.238, 25.745, 24.112], [-14.234, 22.207, 24.112], [-9.23, 18.668, 24.112], [-21.115, 23.091, 24.112], [-16.111, 19.553, 24.112], [-11.107, 16.014, 24.112], [-17.206, 23.312, 24.112], [-12.201, 19.774, 24.112], [-22.21, 26.851, 24.112], [-15.329, 25.966, 24.112], [-10.325, 22.428, 24.112], [-20.333, 29.505, 24.112]]}, "structure_relaxed_by_DFT": {"cell_angstrom": [[3.753, 5.308, 0.0], [-15.013, 10.615, 0.0], [0.0, 0.0, 29.612]], "elements": ["Si", "Si", "Si", "Si", "Si", "Si", "Si", "Si", "Si", "Si", "Si", "Si", "Co", "Co", "Co", "Co", "Co", "Co", "Si", "Si", "Si", "Si", "Si", "Si", "Si", "Si", "Si", "Si", "Si", "Si", "Co", "Co", "Co", "Co", "Co", "Co", "Si", "Si", "Si", "Si", "Si", "Si", "Si", "Si", "Si", "Si", "Si", "Si", "Co", "Co", "Co", "Co", "Co", "Co", "Si", "Si", "Si", "Si", "Si", "Si", "Si", "Si", "Si", "Si", "Si", "Si", "Co", "Co", "Co", "Co", "Co", "Co", "Si", "Si", "Si", "Si", "Si", "Si", "Si", "Si", "Si", "Si", "Si", "Si", "Co", "Co", "Co", "Co", "Co", "Co", "Sn", "Sn", "Sn", "Sn", "Sn", "Sn", "Sn", "Sn", "Sn", "Sn", "Sn", "Sn", "Sn", "Sn", "Sn", "Sn", "Sn", "Sn", "Sn", "Sn", "Sn", "Sn", "Sn", "Sn", "Sn", "Sn", "Sn", "Sn", "Sn", "Sn", "Sn", "Sn", "Sn", "Sn", "Sn", "Sn", "Sn", "Sn", "Sn", "Sn", "Sn", "Sn", "Sn", "Sn", "Sn", "Sn", "Sn", "Sn"], "positions_angstrom": [[-13.129, 9.302, 5.572], [-5.623, 9.302, 5.572], [-9.376, 9.302, 5.572], [-5.623, 3.995, 5.572], [1.883, 3.995, 5.572], [-1.87, 3.995, 5.572], [-9.376, 11.936, 5.571], [-5.623, 6.629, 5.571], [-5.623, 11.936, 5.571], [-1.87, 6.629, 5.571], [-13.129, 11.936, 5.571], [1.883, 6.629, 5.571], [-11.252, 10.619, 5.5], [-7.499, 5.311, 5.5], [-7.499, 10.619, 5.5], [-3.746, 5.311, 5.5], [-15.005, 10.619, 5.5], [0.007, 5.311, 5.5], [-11.255, 11.932, 7.375], [-7.502, 6.624, 7.375], [-7.502, 11.932, 7.375], [-3.749, 6.624, 7.375], [0.004, 1.316, 7.375], [0.004, 6.624, 7.375], [-11.255, 14.611, 7.374], [-7.502, 9.303, 7.374], [-11.255, 9.303, 7.374], [-3.749, 9.303, 7.374], [0.004, 3.996, 7.374], [-3.749, 3.996, 7.374], [-9.379, 13.272, 7.408], [-5.626, 7.964, 7.408], [-9.379, 7.964, 7.408], [-1.873, 7.964, 7.408], [-13.132, 13.272, 7.408], [-1.873, 2.656, 7.408], [-13.136, 9.288, 9.267], [-5.63, 9.288, 9.267], [-9.383, 9.288, 9.267], [-5.63, 3.981, 9.267], [1.877, 3.981, 9.267], [-1.876, 3.981, 9.267], [-9.383, 11.942, 9.267], [-5.63, 6.635, 9.267], [-9.383, 6.635, 9.267], [-1.876, 6.635, 9.267], [-13.136, 11.942, 9.267], [-1.876, 1.327, 9.267], [-11.259, 10.616, 9.267], [-7.506, 5.308, 9.267], [-7.506, 10.616, 9.267], [-3.753, 5.308, 9.267], [0.0, 0.0, 9.267], [0.0, 5.308, 9.267], [-11.262, 11.941, 11.116], [-7.497, 6.611, 11.17], [-7.512, 11.938, 11.14], [-3.735, 6.621, 11.139], [-0.004, 1.285, 11.158], [0.015, 6.582, 11.152], [-11.271, 14.611, 11.154], [-7.517, 9.287, 11.102], [-11.256, 9.285, 11.116], [-3.744, 9.318, 11.148], [-0.024, 3.979, 11.131], [-3.768, 4.014, 11.144], [-9.392, 13.278, 11.142], [-5.617, 7.965, 11.168], [-9.371, 7.951, 11.154], [-1.857, 7.967, 11.192], [-13.158, 13.268, 11.143], [-1.901, 2.627, 11.186], [-13.128, 9.291, 12.961], [-5.643, 9.354, 12.91], [-9.412, 9.331, 12.945], [-5.638, 4.024, 12.981], [1.861, 3.966, 12.945], [-1.918, 4.002, 12.913], [-9.39, 11.892, 12.924], [-5.603, 6.62, 12.948], [-5.662, 11.918, 12.967], [-1.831, 6.582, 12.92], [-13.105, 11.899, 12.929], [1.894, 6.565, 12.984], [-11.271, 10.609, 12.959], [-7.503, 5.312, 13.131], [-7.523, 10.579, 12.973], [-3.747, 5.34, 13.106], [-15.008, 10.582, 13.115], [0.003, 5.235, 13.103], [-18.103, 22.735, 15.328], [-12.008, 19.503, 15.256], [-22.765, 26.136, 15.416], [-15.602, 25.268, 15.374], [-10.998, 22.392, 15.332], [-20.53, 28.656, 15.517], [-20.97, 23.708, 15.437], [-15.28, 19.916, 15.298], [-10.562, 17.027, 15.432], [-18.659, 25.764, 15.36], [-14.243, 22.767, 15.303], [-8.013, 19.503, 15.209], [-19.351, 25.567, 18.241], [-14.304, 22.055, 18.205], [-9.24, 18.691, 18.103], [-21.281, 22.808, 18.266], [-16.208, 19.489, 18.17], [-11.259, 15.865, 18.173], [-17.104, 23.365, 18.187], [-12.058, 20.006, 18.207], [-21.998, 27.138, 18.164], [-15.167, 26.19, 18.217], [-10.135, 22.692, 18.196], [-20.102, 29.889, 18.339], [-17.675, 22.654, 21.077], [-12.67, 19.115, 21.077], [-22.679, 26.192, 21.077], [-15.798, 25.307, 21.077], [-10.794, 21.769, 21.077], [-20.802, 28.846, 21.077], [-20.646, 23.759, 21.077], [-15.642, 20.221, 21.077], [-10.638, 16.682, 21.077], [-18.769, 26.413, 21.077], [-13.765, 22.875, 21.077], [-8.761, 19.336, 21.077], [-19.238, 25.75, 24.01], [-14.234, 22.211, 24.01], [-9.23, 18.673, 24.01], [-21.115, 23.096, 24.01], [-16.111, 19.557, 24.01], [-11.107, 16.019, 24.01], [-17.206, 23.317, 24.01], [-12.202, 19.778, 24.01], [-22.21, 26.856, 24.01], [-15.329, 25.971, 24.01], [-10.325, 22.432, 24.01], [-20.333, 29.509, 24.01]]}, "work_of_adhesion_is_capped": "The calculated work to part is larger than the metal's own work of cohesion, so the work of adhesion is the latter. The work to part is the interface's, and a margin of under about 0.1 J/m² doesn't settle which would break first.", "notes_on_the_results": {"warnings": ["The first layer's atoms have moved sideways against one another by 0.5 Å in rms, so that layer has turned or rearranged under the rest of the film, and the results are for that structure. In PET-MAD this placing takes 1.38 J/m² to part, against a median of 1.37 for all 16."]}, "run_times": ["search of a film's placings with PET-MAD (138 atoms): 107 s on 16 vCPUs (Intel Xeon).", "r²SCAN+rVV10 relaxation of a slab, 5 runs (48 to 138 atoms): 42 to 1,560 s each on 16 vCPUs (AMD EPYC, Intel Xeon)."]}